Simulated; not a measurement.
{"formula": "Ba2NpSnS6", "space_group": "P2_1/c", "property": "relaxed structure and formation energy", "method": {"name": "r²SCAN+rVV10", "program": "dft", "known_error": "On compounds of Pa to Cm in our tests, with or without rVV10, it missed over 50 measured formation enthalpies by 0.07 to 0.08 eV per atom and 147 volumes by 2.2% on average."}, "notes": ["A learned potential took the relaxation's first steps, and DFT finished it. No distortion of lower symmetry was looked for, except any that an order of spins or orbitals brings, so the crystal may be unstable against one.", "The values with spin–orbit coupling rest on a further run, with no atom moved and the spins started along c. All the others leave it out. With Pa to Cm we haven't tested the coupling's effect on the formation energy against measurement, and it can differ much between functionals and between programs.", "The hull is built from a list of measured and predicted phases of these elements, in the same method. Most of those were relaxed by a learned potential and then loosely by DFT, which in a few left the potential's cell as it was.", "In our tests the cohesive energies of Th to Cm missed by up to 1 eV per atom.", "A label such as S1 counts that element's sites, in the structure's order.", "The formation energy is relative to bcc Ba, α-Np, grey Sn and orthorhombic S₈.", "Our list of phases has no other structure of this formula, so none was compared.", "A partly filled 5f shell has several states in r²SCAN, and a calculation can end in one that is up to 0.1 eV per atom above the lowest, with another gap and another ranking of the magnetic orders.", "The moments on neptunium are the spins alone, without the orbital moment, which opposes the spin and is usually as large or larger. The real moments on neptunium, and their order, may be quite different, or they may vanish.", "Neptunium has no stable isotope, so this crystal is radioactive.", "r²SCAN+rVV10 can choose the wrong magnetic order, or give one to a crystal that really has none."], "structure": {"cell": {"a": 7.101, "b": 7.247, "c": 12.361, "beta": 124.75}, "sites": [["Ba", "4e", 0.2664, 0.0584, 0.7517], ["Np", "2a", 0, 0, 0], ["Sn", "2d", 0.5, 0, 0.5], ["S", "4e", 0.179, 0.0074, 0.2552], ["S", "4e", 0.2485, 0.6992, 0.0394], ["S", "4e", 0.3402, 0.2093, 0.0386]], "relaxed_in": "r²SCAN+rVV10", "before_relaxation": {"source": "a calculated one from the Alexandria database", "space_group": "P2_1/c", "cell": {"a": 7.154, "b": 7.353, "c": 12.478, "beta": 124.79}, "sites": [["Ba", "4e", 0.2667, 0.0594, 0.7513], ["Np", "2a", 0, 0, 0], ["Sn", "2d", 0.5, 0, 0.5], ["S", "4e", 0.1745, 0.0099, 0.2498], ["S", "4e", 0.2444, 0.7054, 0.04], ["S", "4e", 0.3333, 0.2055, 0.0386]]}}, "values": {"formation_energy_eV_per_atom": -1.728, "energy_above_hull_meV_per_atom": 37, "cohesive_energy_eV_per_atom": 4.86, "band_gap_eV": 0.85, "gap_is_direct": true, "least_direct_gap_eV": 0.85, "density_g_per_cm3": 5.23, "volume_Å3_per_atom": 26.13, "magnetic_order": "ferromagnetic", "kind_of_order_is_decided_in_this_method": true, "net_moment_μB_per_formula_unit": 3.0, "formation_energy_with_spin_orbit_eV_per_atom": -1.725, "band_gap_with_spin_orbit_eV": 0.79, "dimensions_of_bonding": 3, "is_polar": false, "nearest_neighbours_Å": {"Sn–S": 2.55, "Np–S": 2.65, "Ba–S": 3.15}, "neighbours": {"Ba": "8 S at 3.15 to 3.52 Å [1 more S at 4.02 Å]", "Np": "6 S (4 at 2.65 and 2 at 2.67 Å) [NpS₆ octahedron]", "Sn": "6 S (4 at 2.55 and 2 at 2.56 Å) [SnS₆ octahedron]", "S1": "1 Sn at 2.55 Å, 1 Np at 2.65 Å and 2 Ba at 3.15 and 3.21 Å", "S2": "1 Sn at 2.55 Å, 1 Np at 2.67 Å and 3 Ba (1 at 3.16, 1 at 3.39 and 1 at 3.52 Å)", "S3": "1 Sn at 2.56 Å, 1 Np at 2.65 Å and 3 Ba (1 at 3.17, 1 at 3.41 and 1 at 3.45 Å)"}, "lowest_mixture_of_other_formulas": [{"formula": "BaNpS3", "space_group": "Pnma", "share_of_atoms": 0.5, "formation_energy_eV_per_atom": -2.157, "structure_is_by_analogy": true}, {"formula": "BaSnS3", "space_group": "Pnma", "share_of_atoms": 0.5, "formation_energy_eV_per_atom": -1.373, "structure_is_from": "the Materials Project"}], "energy_above_that_mixture_meV_per_atom": 37}, "notes_on_the_results": {"notes": ["Through its 8 S, Ba shares faces with 1 Np and 1 Sn, edges with 4 Ba, 2 Np and 2 Sn, and corners with 6 Ba, 1 Np and 1 Sn. Through its 6 S, Np shares faces with 2 Ba, edges with 4 Ba, and corners with 2 Ba and 6 Sn. Through its 6 S, Sn shares faces with 2 Ba, edges with 4 Ba, and corners with 2 Ba and 6 Np.", "The band gap is direct, at the zone-boundary point k = (0.5, 0, 0). Both edges of the gap belong to the majority spin. r²SCAN puts the filled 5f levels of neptunium too high and the empty ones too low, so the real gap may be much wider than r²SCAN's. Here k is in the reciprocal axes of the conventional cell."]}, "run_times": {"relaxation_and_ground_state": ["The learned potential PET-OMat, first guess at the structure, which DFT may not use (20 atoms): 11 s on 4 vCPUs (AMD EPYC).", "r²SCAN+rVV10 single point, 17 runs: from 9 s (20 atoms, 36 k-points, light settings) to 42 min (80 atoms, 8 k-points, spin-polarised, light settings) on 16 vCPUs, summing to 2.6 h.", "r²SCAN+rVV10 relaxation (20 atoms, 72 k-points, spin-polarised, 8 steps): 13 min on 16 vCPUs (Intel Xeon).", "r²SCAN+rVV10 single point with band energies, 3 runs (20 atoms, spin-polarised): from 4.0 min (24 k-points, bands at 18 k-points) to 10 min (96 k-points, bands at 22 k-points) on 16 vCPUs, summing to 20 min.", "r²SCAN+rVV10+SOC single point with band energies (20 atoms, 24 k-points, bands at 18 k-points): 13 min on 16 vCPUs (Intel Xeon).", "Together these used 54 vCPU-hours."]}}